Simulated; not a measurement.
{"formula": "RbCeMgBr6", "space_group": "P-31c", "property": "electric field gradients and quadrupole couplings", "method": {"name": "r²SCAN+U (U = 1 eV on Ce)", "program": "dft", "known_error": "In our tests on 74 crystals, none a known magnet or with a U, 83 quadrupole couplings lay typically 10% from the measured ones, but small ones can be far off, and in four salts with nearly degenerate d orbitals Fe's Mössbauer splittings were mostly 1.6 to 3 times too large."}, "notes": ["The gradients are for atoms at rest. Vzz is the tensor's principal value of largest size. A coupling is the size of eQVzz/h, for the isotope's tabulated quadrupole moment Q (Stone, IAEA, INDC(NDS)-0833, 2021).", "Spin–orbit coupling is left out, which can move the gradients at and beside Ce. In our tests it moved some heavy elements' by next to nothing, and Bi's in Bi₂Se₃ by over half.", "The gradients are those of the magnetic state, whose order, uneven filling of the orbitals or slight distortion can give a site a gradient or an asymmetry that the structure's symmetry forbids. Where it makes a site's atoms differ, the largest is given. An NQR line leaves out the hyperfine field of that order, which would split it.", "The remaining notes are on the crystal's structure and ground state.", "In our tests on UO₂, CeO₂ and CeF₃, the gap in r²SCAN+U was about 1 to 3 eV too narrow (against the measured gaps in Chen and Kaltsoyannis, J. Phys. Chem. C 126, 11426, 2022; Lukens et al., Chemical Science, 2023; and Itoh et al., Journal of Luminescence, 2009).", "r²SCAN+U can choose the wrong magnetic order, or give one to a crystal that really has none."], "caution": "The crystal's structure or ground state is in some doubt; see the notes after the results.", "values": {"sites": {"Rb": {"Vzz_1e21_V_per_m2": -1.35, "asymmetry": 0.0, "isotope": "87Rb", "quadrupole_coupling_size_MHz": 4.35, "highest_NQR_line_MHz": 2.17}, "Ce": {"Vzz_1e21_V_per_m2": null}, "Mg": {"Vzz_1e21_V_per_m2": -0.134, "asymmetry": 0.0, "isotope": "25Mg", "quadrupole_coupling_size_MHz": 0.644, "highest_NQR_line_MHz": 0.193}, "Br": {"Vzz_1e21_V_per_m2": -9.47, "asymmetry": 0.55, "Vzz_axis": "at 90° to its shortest bond (to Mg)", "isotope": "79Br", "quadrupole_coupling_size_MHz": 70.7, "highest_NQR_line_MHz": 37.1}}}, "structure": {"cell": {"a": 7.298, "c": 14.984}, "sites": [["Rb", "2b", 0, 0, 0], ["Ce", "2c", "1/3", "2/3", 0.25], ["Mg", "2d", "2/3", "1/3", 0.25], ["Br", "12i", 0.0238, 0.3806, 0.6437]], "relaxed_in": "r²SCAN+U (U = 1 eV on Ce)", "starting_structure": "a calculated one from the Alexandria database"}, "ground_state": {"method": "r²SCAN+U", "program": "dft", "energy_above_hull_meV_per_atom": 32, "magnetic_order": "ferromagnetic", "kind_of_order_is_decided_in_this_method": false}, "notes_on_the_results": {"notes": ["In 10²¹ V/m², Vzz comes out as +2.99 (asymmetry 0.00) at Ce. That isn't given as a value, since the f shell may be partly filled, and this calculation can't be relied on for which of its orbitals are filled.", "By Löwdin's projections, Br's p orbital along the axis of Vzz holds 1.91 electrons, and the two across it 1.83 each on average. These counts move charge from anions to cations, so they compare only between sites with like neighbours, and to about 0.03 electron. In our tests an imbalance of under 0.2 electron followed the gradient poorly.", "The remaining notes are on the crystal's structure and ground state.", "The magnetic order is undecided, since the lowest states are too close to rank with confidence. The spins lie 7.3 Å or more apart and hardly couple, so they would be paramagnetic at all but the lowest temperatures.", "The electrons with a U may settle in several states, and this is the lowest that a search found in this cell."]}, "run_times": {"this_property": ["r²SCAN+U single point with electric field gradients (18 atoms, 75 k-points, spin-polarised): 60 s on 16 vCPUs (Intel Xeon).", "r²SCAN+U single point (18 atoms, 75 k-points, spin-polarised): 47 s on 16 vCPUs (Intel Xeon).", "Together these used 29 vCPU-minutes."]}}